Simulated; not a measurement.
{"formula": "CsNO2", "space_group": "P3_121", "property": "point defect", "of": {"defect": "Sr on Cs's site"}, "method": {"name": "r²SCAN supercell at one k-point, searched from several starting structures in PBEsol, corrected for its size, and set against HSE06's band edges", "program": "VASP 6.6.1, with our DFT code for the band edges and the permittivity, and pydefect 0.10.1 for the correction"}, "notes": ["Charges from +1 to −3 were calculated, in a supercell of 48 atoms whose images lie 9.9 Å apart. There, at one mean-value k-point, away from Γ, VASP relaxed 22 defect structures with PBEsol, and then, with r²SCAN, the best at each charge that the defect held. A relaxation stops, often at its first step in the second functional, once it is predicted to gain under 4 meV more in the first or 8 meV in the second, and that gain is counted. One that runs out of steps may have up to 50 meV left. The size correction (after Kumagai and Oba) uses a static permittivity of 6.1 to 6.8 by axis.", "Only the nearest neighbours are listed, so longer bonds may be left out.", "The remaining notes are on the crystal's structure and ground state.", "The gap in r²SCAN is typically 20 to 30% too narrow, by our tests."], "caution": "Some of these results are doubtful; see the notes after them.", "structure": {"cell": {"a": 5.934, "c": 7.889}, "sites": [["Cs", "3a", 0.303, 0, "1/3"], ["N", "3b", 0.3166, 0, "5/6"], ["O", "6c", 0.1087, 0.4847, 0.0524]], "relaxed_in": "r²SCAN", "starting_structure": "a calculated one from the Materials Project"}, "values": {"stable_charges": null, "transition_levels": null, "formation_energy_with_fermi_level_at_valence_band_top_eV": null, "formation_energy_with_fermi_level_in_mid_gap_eV": null}, "ground_state": {"method": "r²SCAN", "program": "our DFT code", "energy_above_hull_meV_per_atom": 0, "magnetic_order": "none"}, "notes_on_the_results": {"notes": ["The band edges are HSE06's, by our DFT code, 4.3 eV apart. Aligned by the mean electrostatic potential, HSE06's valence-band top lies 0.87 eV below r²SCAN's, and its conduction-band bottom 0.64 eV above r²SCAN's, whose gap is 2.79 eV with the supercell's settings. Unless it is said below, a deep level stays put while those edges move, so its depth changes by that edge's shift.", "The defect's levels aren't settled, since at a charge of −1, −2 and −3 the whole cell rearranged. Started from the same rearrangement, the perfect supercell gains nothing that matters in PBEsol, so the rearrangement is the defect's own, and reaches too far for this cell.", "The study goes on without counting those runs of the defect, so none of the numbers below is settled. That leaves no calculated state at a charge of −1 and −2, though one there may be stable. It may lie far lower, so any formation energy below may be far too high, and any charge beyond those that were calculated is a guess. As the Fermi level rises through the gap, the defect's charge goes from +1 to 0. (+1/0) lies 3.35 eV above the valence-band top and 0.95 eV below the conduction-band bottom. A missing state could only deepen the donor level.", "At a charge of +1, it has 6 O at 2.58 to 2.68 Å and 4 N at 3.02 to 3.71 Å, where Cs had 8 O at 3.09 to 3.47 Å and 4 N at 3.45 to 3.76 Å (of which 2 O are now 3.96 to 4.09 Å away), and 3 O atoms have moved 0.7 to 0.9 Å off their sites. At a charge of 0, with one unpaired electron and 59% of the atoms' spin on two N, it has 6 O at 2.54 to 2.62 Å and 2 N at 2.68 to 3.08 Å, where Cs had 8 O at 3.09 to 3.47 Å and 4 N at 3.45 to 3.76 Å (of which 2 N are now 3.85 to 4.76 Å away and 3 O are now 4.04 to 4.96 Å away), and lies 1.0 Å off the site, and 3 O atoms have moved 0.9 to 1.1 Å off their sites.", "Formation energy, not settled: 1.59 eV with the Fermi level in mid-gap (−0.56 eV at the valence-band top and 2.79 eV at the conduction-band bottom), with chemical potentials, counted from the elements at 0 K, of −4.55 eV for Sr and −1.02 eV for Cs, in equilibrium with solid CsNO₃, solid SrO from the Materials Project and solid Cs₃NO₄ from the Materials Project. By these energies the crystal can't form from N₂ and O₂ at 1000 K and 1 bar (−1.03 eV for N and −1.10 eV for O), so the growth that needs the least of those gases is taken, whether or not it is the best. Where the energy is below zero, the defect would form until it had moved the Fermi level.", "At a charge of 0 the defect can capture a hole from the valence-band top, which frees 3.35 eV. Its luminescence isn't settled, since its levels aren't, so these numbers are only for information. The atoms then move, by 15.5 amu^½ Å in mass-weighted distance, and give 1.41 eV to phonons, so the emission peaks at 1.93 eV. Of that relaxation, 0.45 eV is the correction for the cell's size, mostly for the ions' polarisation beyond it. The motion and its forces are only those within the cell. By the forces that set off that motion, the phonons' mean energy is 72 meV, and so the Huang–Rhys factor is 20. That makes the band 0.75 eV wide at half its height in the cold, and 0.80 eV at 300 K. The two states' parabolas cross 0.66 eV up, which is the classical barrier to capture without light. Any error in HSE06's gap passes into these energies.", "At a charge of −1, −2 and −3 at least one starting structure didn't settle, or rearranged the whole cell, and is left out.", "These further numbers aren't settled. States at a charge of −1 and −3 aren't counted, since the whole cell rearranged. If they are counted, then by r²SCAN's own states, at +1, 0, −1 and −3, the uncounted state at a charge of −1 misses being stable by 0.79 eV, and the uncounted state at a charge of −3 misses being stable by 1.65 eV. A carrier in a wide orbital is counted from its band edge there, and moves with it from r²SCAN to HSE06. The energy of so spread an electron depends on the cell. At its one k-point, the perfect crystal's lowest empty level lies 0.00 eV above the conduction-band bottom."], "on_the_method": {"known_error": "Twenty donors' levels were 0.15 eV from measured ones on average, but the seven deeper than 0.1 eV were 0.4 off and the worst 1.4; formation energies were 0.5 eV off for Schottky and Frenkel pairs, nearly all in halides, and a like calculation of neutral oxygen vacancies was 0.8 eV off."}}, "run_times": {"this_property": ["Our DFT code, r²SCAN single point (12 atoms, 36 k-points): 9 s on 4 vCPUs (Intel Xeon).", "Our DFT code, HSE06 single point with band energies (12 atoms, 36 k-points, bands at 3 k-points): 27 s on 16 vCPUs (AMD EPYC).", "Our DFT code, r²SCAN single point with band energies (12 atoms, 100 k-points, bands at 4 k-points): 20 s on 4 vCPUs (Intel Xeon).", "Our DFT code, r²SCAN DFPT Γ-point phonons, permittivity and Born charges with their ground state (12 atoms, 100 k-points, further k-points of its own for the field's response): 17 s on 16 vCPUs (AMD EPYC).", "pydefect, finite-size charge corrections, 25 runs: 1 to 5 s each on 4 vCPUs, summing to 66 s.", "Its runs, timed or not, include those on the perfect crystal, and any on an element, but not those behind its hull of competing phases."]}}